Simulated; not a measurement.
{"property": "core-level binding energies and their shifts (XPS)", "surface": "bare RuAl(110)", "species": "SiBr4 (silicon tetrabromide), after a reaction on the surface. It is split into BrSi (bonded to the surface's Ru), 2 × Br (bonded to the surface's Al and Ru) and Br (bonded to the surface's Ru). Within the adsorbate 3 Br–Si bonds opened.", "structure_from": "r²SCAN+rVV10 in our DFT code relaxed it, after a search with a learned potential. That search was for the whole adsorbate and met this product on the way, so other products may lie lower, and the barrier to it wasn't calculated. In that functional it lies at -5.27 eV from the clean slab and the free adsorbate.", "series": ["Core levels of the products of the adsorption of the compounds SiX4 on bare RuAl(110), changing the ligands", "Core levels of the products of the adsorption of SiBr4 on bare silicides and aluminides, changing the compound"], "slab": "The slab was cut from the bulk crystal, with 4 atomic layers. The lowest 2 are held at the bulk's places. Here its cell has 32 Ru, 32 Al, Si and 4 Br in all, on 1.00 nm², which makes 1.00 of the added species per nm².", "definition": "A binding energy is the energy that takes one electron out of that atom's core shell, with the other electrons relaxed and the nuclei held, as in the main line of an X-ray photoelectron spectrum (XPS). It counts from the Fermi level. For a shift from a gas, the clean face's work function is added. A shift is this line less the other, so that a positive one is a higher binding energy. Its initial-state part is the change in the depth of the shell's Kohn–Sham level without a hole, and its final-state part is the rest, which is negative where the hole is better screened. Satellites, multiplets and vibrations are left out.", "method": "Plane-wave PAW DFT in VASP 6.6.1, in r²SCAN, RPBE and PBEsol, all on that one structure, with a cutoff of 450 eV, real-space projectors, Gaussian smearing of 0.15 eV, a Γ-centred 3×3 mesh, and the Coulomb kernel cut off across the vacuum. The PAW files are Ru, Al_GW, Si_GW and Br_GW. Each energy is the difference of two self-consistent total energies, with and without the hole (ΔSCF). The hole is spherical and has no spin, and the rest of the core is frozen. The runs have no spin. The electron goes to the Fermi level. Our own classical correction, for a charge and its mirror image with the calculated dipole, takes out the repulsion of the hole's periodic images. Charges are Bader's, from critic2, and count the hole's own. They're only a rough guide to a shift, since a hole makes its atom's basin swell, and the border between two atoms of one element moves easily. So a species' gain of Bader electrons overstates what the hole draws from the slab, most of all where its atom is bonded to the surface. A bond here is a distance within about 0.4 Å of the sum of two covalent radii.", "scale": "The calculation gives only differences, so each functional is made to match one measured line of each element, which no shift depends on: Si 2p3/2 at 107.1 eV in SiH4 gas (our estimate from the 107.3 eV that Ozaki et al., 2016 give for Si 2p, which we take for the doublet's centre); Br 3d5/2 at 77.36 eV in HBr gas (as given by Beach, 1985); Ru 3d5/2 at 280 eV from the Fermi level in ruthenium (as given by the X-Ray Data Booklet); Al 2p3/2 at 72.7 eV from the Fermi level in aluminium (as given by Preobrajenski et al., 2021).", "known_errors": "Our lab check was on faces of metals, clean and with atoms or small molecules. r²SCAN missed 19 measured shifts of the substrate's own top atoms by 0.07 eV on average, or 20% of their mean size (RPBE by 0.06 eV and PBEsol by 0.06 eV), and by 0.1 at most, and had the right sign in 15 of the 15 of 0.2 eV or more. It missed 34 binding energies by 0.20 eV on average, or 0.05% (RPBE by 0.26 eV and PBEsol by 0.27 eV), and by 0.7 at most. In a change of those from one species or surface to another it missed by 0.29 eV, or 23% of the changes' mean size. That met our own marks. It had no case like this one, with such a species on this sort of substrate, so these values' errors may be larger. The scale of Ru and Al is set in a metallic crystal, and carries over to other materials less well. On such scales r²SCAN's binding energies of gases were off from measurements by -0.1 to +0.1 eV for Sn, -1.2 to -0.3 eV for Ti, -1.1 to -0.3 eV for Cr, +0.3 to +0.4 eV for Fe and +0.2 to +0.9 eV for Co (at most 0.3%), and no other element was tested. A distance between such a line and another element's has that error too, and shifts between like compounds should be surer. On the molecules by which we chose the PAW files, r²SCAN's shifts differed on average from those of all-electron PySCF, whose whole core relaxes, by 0.18 eV for Si (7%; 6 molecules; 0.11 eV in the final-state part alone), 0.08 eV for Br (3%; 4 molecules; 0.01 eV in the final-state part alone), 0.34 eV for Ru (5%; 3 molecules; 0.07 eV in the final-state part alone) and 0.15 eV for Al (6%; 6 molecules; 0.09 eV in the final-state part alone). In tests on Al, Cu or Ru, a line moved by 0.02 eV on average and 0.07 at most with the holes twice as far apart, at the same coverage (6 holes, in PBEsol); by 0.01 eV on average and 0.02 at most with a finer k-mesh (6 holes, in PBEsol); by 0.04 eV on average and 0.14 at most with a cutoff of 600 eV and exact projectors (6 holes, in r²SCAN). At the top of a tall species the holes' distance moved one by 0.11 eV. No thicker slab of a metal was tested. No shift of a surface species from a free molecule was checked against measurements, and such a one also has the error of the face's vacuum level. The lines are for this coverage, and include the field of the species in the other cells. In three PBEsol tests outside metals, a quarter of the coverage moved a line by 0.14 to 0.37 eV, or 14 to 27% of the species' change to the vacuum level. A line also depends on its structure: bonds 0.02 Å shorter moved one molecule's Hf 4f by 0.22 eV.", "not_calculated": "The lines of 1 further sort of atom in or beside the species.", "substrate": {"about": "Its own lines are of a hole in a supercell of 128 atoms of the bulk crystal, at the slab's calculated lattice. The scales' crystals have lattices of their own, so even a pure metal's line can differ a little from the one that sets its scale.", "binding_energy_eV": {"Ru 3d5/2": {"r²SCAN": 278.67, "RPBE": 278.71, "PBEsol": 278.68}, "Al 2p3/2": {"r²SCAN": 71.62, "RPBE": 71.71, "PBEsol": 71.67}}, "clean_face's_work_function_eV": {"r²SCAN": 4.75, "RPBE": 4.58, "PBEsol": 4.8}, "work_function_with_the_species_in_r²SCAN_eV": 4.87}, "lines": [{"line": "Si 2p3/2", "atom": "Si1", "which_is": "Si in BrSi, bonded to Br, and to 2 Ru of the surface", "atoms_like_it_with_itself": 1, "bond_lengths_ang": {"Br": [2.21], "surface Ru": [2.22, 2.3]}, "height_over_the_clean_face's_outermost_heavy_atom_ang": 1.8, "binding_energy_eV": {"r²SCAN": 99.66, "RPBE": 99.7, "PBEsol": 99.82}, "shifts": [{"from": "free SiBr4's Si bonded to 4 Br", "eV": {"r²SCAN": -5.25, "RPBE": -5.05, "PBEsol": -4.86}, "initial-state_part_in_r²SCAN_eV": -2.29, "final-state_part_in_r²SCAN_eV": -2.96}], "in_r²SCAN": {"bader_charge_without_and_with_the_hole_e": [1.08, 0.01], "species'_gain_of_bader_electrons_with_the_hole": 1.74, "correction_for_the_hole's_images_already_included_eV": 0.0}}, {"line": "Br 3d5/2", "atom": "Br2", "which_is": "Br, bonded to 2 Ru and Al of the surface", "atoms_like_it_with_itself": 2, "bond_lengths_ang": {"surface Ru": [2.54, 2.6], "surface Al": [2.71]}, "height_over_the_clean_face's_outermost_heavy_atom_ang": 2.2, "binding_energy_eV": {"r²SCAN": 69.03, "RPBE": 69.13, "PBEsol": 69.16}, "shifts": [{"from": "free SiBr4's Br bonded to Si", "eV": {"r²SCAN": -2.76, "RPBE": -2.73, "PBEsol": -2.56}, "initial-state_part_in_r²SCAN_eV": 0.17, "final-state_part_in_r²SCAN_eV": -2.93}], "in_r²SCAN": {"bader_charge_without_and_with_the_hole_e": [-0.45, -0.01], "species'_gain_of_bader_electrons_with_the_hole": 0.67, "correction_for_the_hole's_images_already_included_eV": -0.01}}, {"line": "Br 3d5/2", "atom": "Br3", "which_is": "Br, bonded to 2 Ru of the surface", "atoms_like_it_with_itself": 1, "bond_lengths_ang": {"surface Ru": [2.51, 2.57]}, "height_over_the_clean_face's_outermost_heavy_atom_ang": 2.2, "binding_energy_eV": {"r²SCAN": 68.89, "RPBE": 69.01, "PBEsol": 69.04}, "shifts": [{"from": "free SiBr4's Br bonded to Si", "eV": {"r²SCAN": -2.91, "RPBE": -2.85, "PBEsol": -2.69}, "initial-state_part_in_r²SCAN_eV": 0.07, "final-state_part_in_r²SCAN_eV": -2.98}], "in_r²SCAN": {"bader_charge_without_and_with_the_hole_e": [-0.38, 0.03], "species'_gain_of_bader_electrons_with_the_hole": 0.71, "correction_for_the_hole's_images_already_included_eV": -0.01}}, {"line": "Br 3d5/2", "atom": "Br4", "which_is": "Br in BrSi, bonded to Si", "atoms_like_it_with_itself": 1, "bond_lengths_ang": {"Si": [2.21]}, "height_over_the_clean_face's_outermost_heavy_atom_ang": 4.0, "binding_energy_eV": {"r²SCAN": 69.31, "RPBE": 69.36, "PBEsol": 69.35}, "shifts": [{"from": "free SiBr4's Br bonded to Si", "eV": {"r²SCAN": -2.49, "RPBE": -2.5, "PBEsol": -2.38}, "initial-state_part_in_r²SCAN_eV": -0.2, "final-state_part_in_r²SCAN_eV": -2.29}], "in_r²SCAN": {"bader_charge_without_and_with_the_hole_e": [-0.66, -0.04], "species'_gain_of_bader_electrons_with_the_hole": 0.95, "correction_for_the_hole's_images_already_included_eV": -0.07}}, {"line": "Ru 3d5/2", "atom": "Ru5", "which_is": "surface Ru bonded to 6 Al and 4 Ru, and to Si and Br of the species", "atoms_like_it_with_itself": 1, "bond_lengths_ang": {"Al": [2.57, 2.6, 2.62, 2.64, 2.73, 2.77], "Ru": [2.92, 3.07, 3.13, 3.14], "species Si": [2.3], "species Br": [2.57]}, "height_over_the_clean_face's_outermost_heavy_atom_ang": 0.2, "binding_energy_eV": {"r²SCAN": 279.07, "RPBE": 279.09, "PBEsol": 279.06}, "shifts": [{"from": "the substrate's own line", "eV": {"r²SCAN": 0.41, "RPBE": 0.38, "PBEsol": 0.38}, "initial-state_part_in_r²SCAN_eV": 0.38, "final-state_part_in_r²SCAN_eV": 0.03}], "in_r²SCAN": {"bader_charge_without_and_with_the_hole_e": [-1.62, -1.49], "correction_for_the_hole's_images_already_included_eV": 0.0}}, {"line": "Al 2p3/2", "atom": "Al6", "which_is": "surface Al bonded to 6 Ru and 4 Al, and to Br of the species", "atoms_like_it_with_itself": 2, "bond_lengths_ang": {"Ru": [2.5, 2.51, 2.57, 2.58, 2.59, 2.61], "Al": [2.89, 2.91, 2.95, 2.97], "species Br": [2.71]}, "height_over_the_clean_face's_outermost_heavy_atom_ang": -0.1, "binding_energy_eV": {"r²SCAN": 72.33, "RPBE": 72.38, "PBEsol": 72.35}, "shifts": [{"from": "the substrate's own line", "eV": {"r²SCAN": 0.71, "RPBE": 0.68, "PBEsol": 0.68}, "initial-state_part_in_r²SCAN_eV": 0.86, "final-state_part_in_r²SCAN_eV": -0.15}], "in_r²SCAN": {"bader_charge_without_and_with_the_hole_e": [1.92, 0.54], "range_of_the_like_atoms'_initial-state_shifts_from_this_one_eV": [0.0, 0.12], "correction_for_the_hole's_images_already_included_eV": 0.0}}, {"line": "Ru 3d5/2", "atom": "Ru7", "which_is": "surface Ru bonded to 6 Al and 4 Ru, and to 2 Br of the species", "atoms_like_it_with_itself": 1, "bond_lengths_ang": {"Al": [2.58, 2.62, 2.63, 2.64, 2.75, 2.75], "Ru": [2.96, 2.97, 3.16, 3.16], "species Br": [2.6, 2.61]}, "height_over_the_clean_face's_outermost_heavy_atom_ang": 0.3, "binding_energy_eV": {"r²SCAN": 278.92, "RPBE": 278.94, "PBEsol": 278.94}, "shifts": [{"from": "the substrate's own line", "eV": {"r²SCAN": 0.26, "RPBE": 0.24, "PBEsol": 0.25}, "initial-state_part_in_r²SCAN_eV": 0.43, "final-state_part_in_r²SCAN_eV": -0.17}], "in_r²SCAN": {"bader_charge_without_and_with_the_hole_e": [-1.25, -1.15], "correction_for_the_hole's_images_already_included_eV": 0.0}}, {"line": "Ru 3d5/2", "atom": "Ru8", "which_is": "surface Ru bonded to 6 Al and 4 Ru, and to Br of the species", "atoms_like_it_with_itself": 3, "bond_lengths_ang": {"Al": [2.55, 2.57, 2.58, 2.59, 2.61, 2.62], "Ru": [2.96, 2.97, 3.0, 3.02], "species Br": [2.54]}, "height_over_the_clean_face's_outermost_heavy_atom_ang": 0.0, "binding_energy_eV": {"r²SCAN": 278.72, "RPBE": 278.76, "PBEsol": 278.74}, "shifts": [{"from": "the substrate's own line", "eV": {"r²SCAN": 0.06, "RPBE": 0.05, "PBEsol": 0.06}, "initial-state_part_in_r²SCAN_eV": 0.16, "final-state_part_in_r²SCAN_eV": -0.1}], "in_r²SCAN": {"bader_charge_without_and_with_the_hole_e": [-1.61, -1.48], "range_of_the_like_atoms'_initial-state_shifts_from_this_one_eV": [-0.01, 0.04], "correction_for_the_hole's_images_already_included_eV": 0.0}}], "agreement_of_the_functionals": {"shifts_whose_sign_they_agree_on": 7, "shifts_whose_sign_they_disagree_on": 0, "other_shifts_within_0.1_eV_of_zero_in_one_or_more": 1, "their_mean_span": "0.13 eV, or 7% of the shifts' mean size"}, "clean_face's_top_atoms'_binding_energies_in_r²SCAN_eV": ["Ru bonded to 6 Al and 4 Ru, 0.0 Å deep: 278.53", "Al bonded to 6 Ru and 4 Al, 0.0 Å deep: 71.71", "Al bonded to 8 Ru and 6 Al, 2.1 Å deep: 71.68", "Ru bonded to 8 Al and 6 Ru, 2.1 Å deep: 278.81"], "structure": {"about": "In Å, with z along the outward normal. The atoms with lines are numbered, and the rest of the species and the slab's nearest atoms follow.", "cell_ang": [[11.907, 0.0, 0.0], [-5.954, 8.42, 0.0], [0.0, 0.0, 21.0]], "atoms": ["Si1 0.00 0.00 0.00", "Br2 -2.95 -3.57 0.40", "Br3 -3.35 0.19 0.45", "Br4 -0.01 -0.07 2.21", "Ru5 -1.72 0.06 -1.52", "Al6 -3.17 -2.04 -1.83", "Ru7 -4.65 -4.13 -1.49", "Ru8 -1.69 -4.19 -1.72", "Br -6.34 -4.71 0.41", "Ru 1.34 0.03 -1.77", "Ru -4.64 -2.04 -3.86", "Ru -1.66 -2.04 -3.84", "Ru -4.63 0.09 -1.71", "Ru -7.60 -4.11 -1.72", "Al -0.19 -6.24 -1.77", "Al -3.17 -4.15 -3.82", "Al -3.18 -6.29 -1.78", "Al -0.20 -2.08 -1.77", "Al -6.13 -6.29 -1.78", "Al -0.18 -4.16 -3.86", "Al -3.14 2.24 -1.81", "Al -6.12 -1.98 -1.80", "Al -3.16 0.07 -3.84", "Al -6.12 -4.13 -3.81", "Al -0.20 0.06 -3.84", "Ru -1.67 -6.24 -3.86", "Ru 1.30 -4.15 -1.79", "Ru -1.66 2.17 -3.84", "Ru -4.66 -6.24 -3.84"]}, "run_times": ["the ground state of a slab in VASP, in PBEsol and then RPBE and then r²SCAN (69 atoms): 1,093 s on 16 vCPUs (Intel Xeon).", "a core hole of a slab in VASP, in PBEsol and then RPBE and then r²SCAN, 8 runs (69 atoms): 756 to 1,443 s each on 16 vCPUs (AMD EPYC, Intel Xeon)."]}